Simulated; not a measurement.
{"material": "Im-3m Mo(100) on P-6m2 WN(10-10)", "family": "joints between two conductors", "design": {"substrate": "WN", "film": "Mo", "fit": 1}, "method": "One abrupt interface between two stoichiometric slabs in vacuum, at 0 K, with the film strained to the substrate. Indices are on the axes of each space group's standard setting. Each crystal was relaxed beforehand in r²SCAN+rVV10 in VASP. The learned potential PET-MAD ranked its faces and endings, and with D3 chose the arrangement, and but for magnetic metals and some other magnets set the film's thinning and inner displacements and each slab's far face, which DFT holds as they are. r²SCAN+rVV10 in our DFT code (PAW, 480 eV, dipole correction) relaxed up to 6 Å on each side of the interface, and the same atoms of each slab alone, for up to three pairs of endings. The values are those of the pair with the highest work of separation less the cost of its two cuts, which is the potential's less what the bare slabs gain in DFT.", "check_against_measurements": {"summary": "The works were compared with published values for 30 pairs. The 6 pairs of solid elements, whose values rest on estimated surface energies, were 0.27 J/m² off (root mean square), but the 24 of a metal on a carbide, nitride or boride, mostly measured as liquid drops and then raised by 28% (the median by which the solid metals' calculated surface energies exceed their liquids' measured surface tensions), were 1.3 J/m² too high on average, and their differences hardly beat predicting none (1.15 against 1.26 J/m²). The work functions of 41 faces, nearly all of elements, were 0.31 eV off, and 0.11 eV too low on average. Works between other compounds, and the distance, are unchecked. About a fifth of the library was added after this comparison: most of its magnets, ordered alloys and semimetals, every crystal of over 24 atoms, and those with Pr, Nd or a noble gas.", "properties": {"work of separation": {"bar": "missed, with an error in a change of 1.18 J/m², against a bar of 0.45 and 1.44 for predicting no change", "least_change_taken_as_resolved": "1.45 J/m²"}, "contact potential": {"bar": "missed, with an error in a change of 0.41 eV, against a bar of 0.30 and 0.82 for predicting no change", "least_change_taken_as_resolved": "0.45 eV"}}}, "warnings": ["Nothing tests how far the two crystals would react in time, or whether this interface could be grown. Other faces, endings or oxygen contents can give very different values."], "substrate": {"formula": "WN", "space_group": "P-6m2", "lattice_lengths_A": [2.845, 2.845, 2.888], "face": "(10-10)", "cells_in_the_ending": 1, "outer_planes_before_relaxing": "N, W at 0.8 Å, N at 2.5 Å", "on_the_relaxed_bare_face": "each element's outermost atom lies at a depth of 0.0 Å for N and 0.7 Å for W", "bare_work_function_eV": 5.08}, "film": {"formula": "Mo", "space_group": "Im-3m", "lattice_lengths_A": [3.149, 3.149, 3.149], "face": "(100)", "cells_in_the_ending": 1, "outer_planes_before_relaxing": "Mo, Mo at 1.6 Å", "note": "The lattice lengths are the unstrained crystal's, and the bare levels the strained film's.", "bare_work_function_eV": 3.85}, "fit": "4 cells of Mo(100) on 5 of WN(10-10), with [010] along [2-423], in 41.1 Å² and 82 atoms; the film is strained by +2.5% and +1.0% in the plane and −1.0% along its normal", "values": {"work_of_separation_J_per_m2": 3.81, "shortest_distance_across_A": 2.04, "contact_potential_eV": -1.23}, "standard_errors": {}, "definitions": {"work_of_separation_J_per_m2": "The energy to part the interface into two relaxed slabs, with the film still strained.", "shortest_distance_across_A": "The shortest distance between an atom of the substrate and one of the film.", "contact_potential_eV": "The film's work function less the substrate's, on the bare faces that join."}, "search": ["the learned potential PET-MAD, with D3's dispersion, relaxed 32 placings, and has a work of separation of 3.44 J/m² for this one", "WN ends, before relaxing and in one cell of its face, in N, W at 0.8 Å, N at 2.5 Å"], "other_endings": [], "bonding": "shortest distance across 2.04 Å (Mo–N, the film's atom first); contacts within 1.17 times their covalent radii and 0.7 Å of both atoms' shortest: Mo–N 14.6 per nm² at 2.04–2.33 Å, Mo–W 4.9 per nm² at 2.76–2.77 Å", "structure": {"cell_A": [[-5.69, 2.888, 0.0], [-2.845, -5.776, 0.0], [0.0, 0.0, 38.4]], "symbols": "W N W N W N W N W N W N W N W N W N W N W N W N W N W N W N W N W N W N W N W N W N W N W N W N W N Mo Mo Mo Mo Mo Mo Mo Mo Mo Mo Mo Mo Mo Mo Mo Mo Mo Mo Mo Mo Mo Mo Mo Mo Mo Mo Mo Mo Mo Mo Mo Mo", "substrate_atoms": 50, "positions_from_the_learned_potential_A": [[-5.69, -2.89, 7.7], [-4.27, -1.45, 8.41], [-4.27, -2.89, 10.06], [-2.85, -1.44, 10.91], [-5.69, -2.89, 12.54], [-4.27, -1.44, 13.36], [-4.29, -2.89, 15.01], [-2.84, -1.48, 15.79], [-5.69, -2.91, 17.47], [-4.26, -1.47, 18.14], [-5.69, -0.0, 7.7], [-4.27, 1.44, 8.41], [-4.27, -0.0, 10.06], [-5.69, -4.33, 10.91], [-5.69, -0.0, 12.54], [-4.27, 1.44, 13.36], [-4.27, -0.01, 15.0], [-2.86, 1.43, 15.79], [-5.69, 0.01, 17.47], [-4.26, 1.44, 18.25], [-2.84, -2.89, 7.7], [-1.42, -1.45, 8.41], [-1.42, -2.89, 10.06], [-5.69, 1.45, 10.91], [-2.84, -2.89, 12.54], [-1.42, -1.44, 13.36], [-7.1, -0.0, 15.01], [-5.68, 1.46, 15.79], [-2.84, -2.89, 17.49], [-1.34, -1.41, 18.18], [-2.84, -0.0, 7.7], [-4.27, -4.33, 8.41], [-1.42, -0.0, 10.06], [-2.85, -4.33, 10.91], [-2.84, 0.0, 12.54], [-4.27, -4.33, 13.36], [-1.43, -0.0, 14.99], [-2.86, -4.3, 15.79], [-2.85, -0.02, 17.41], [-4.35, -4.38, 18.18], [-5.69, 2.89, 7.7], [-7.11, -1.45, 8.41], [-7.11, -2.89, 10.06], [-5.69, -1.44, 10.91], [-8.53, -2.89, 12.54], [-7.11, -1.44, 13.36], [-7.11, -2.88, 15.0], [-5.69, -1.44, 15.8], [-8.53, -2.88, 17.4], [-7.12, -1.43, 18.15], [-2.12, -1.39, 30.7], [-7.1, -0.67, 29.39], [-2.12, -1.39, 27.75], [-7.1, -0.68, 26.23], [-2.12, -1.39, 24.65], [-7.1, -0.67, 23.15], [-2.16, -1.38, 21.54], [-7.15, -0.75, 20.08], [-4.96, 0.05, 30.7], [-4.26, -2.12, 29.39], [-4.97, 0.05, 27.75], [-4.26, -2.12, 26.23], [-4.97, 0.05, 24.65], [-4.26, -2.13, 23.16], [-4.98, 0.01, 21.54], [-4.22, -2.06, 20.1], [-3.54, -4.28, 30.7], [-5.68, 2.21, 29.39], [-3.55, -4.28, 27.75], [-5.68, 2.21, 26.23], [-3.55, -4.29, 24.64], [-5.67, 2.22, 23.11], [-3.51, -4.3, 21.53], [-5.76, 1.95, 19.98], [-6.38, -2.84, 30.7], [-2.84, 0.77, 29.39], [-6.39, -2.84, 27.75], [-2.84, 0.77, 26.23], [-6.4, -2.85, 24.64], [-2.84, 0.76, 23.11], [-6.38, -2.82, 21.53], [-2.76, 1.0, 19.98]], "relaxed_positions_A": [[-5.69, -2.89, 7.7], [-4.27, -1.45, 8.41], [-4.27, -2.89, 10.06], [-2.85, -1.44, 10.91], [-5.69, -2.89, 12.54], [-4.27, -1.44, 13.36], [-4.29, -2.89, 15.02], [-2.84, -1.49, 15.79], [-5.68, -2.91, 17.48], [-4.27, -1.46, 18.17], [-5.69, -0.0, 7.7], [-4.27, 1.44, 8.41], [-4.27, -0.0, 10.06], [-5.69, -4.33, 10.91], [-5.69, 0.0, 12.54], [-4.27, 1.44, 13.36], [-4.27, -0.01, 15.01], [-2.87, 1.44, 15.79], [-5.7, 0.02, 17.49], [-4.27, 1.45, 18.29], [-2.84, -2.89, 7.7], [-1.42, -1.45, 8.41], [-1.42, -2.89, 10.06], [-5.69, 1.45, 10.91], [-2.84, -2.89, 12.54], [-1.42, -1.44, 13.36], [-7.09, 0.0, 15.02], [-5.67, 1.45, 15.79], [-2.84, -2.88, 17.49], [-1.34, -1.38, 18.21], [-2.84, -0.0, 7.7], [-4.27, -4.33, 8.41], [-1.42, -0.0, 10.06], [-2.85, -4.33, 10.91], [-2.84, 0.0, 12.54], [-4.27, -4.33, 13.36], [-1.42, 0.0, 15.01], [-2.85, -4.28, 15.79], [-2.85, -0.01, 17.4], [-4.34, -4.39, 18.2], [-5.69, 2.89, 7.7], [-7.11, -1.45, 8.41], [-7.11, -2.89, 10.06], [-5.69, -1.44, 10.91], [-8.53, -2.89, 12.54], [-7.11, -1.44, 13.36], [-7.11, -2.87, 15.01], [-5.69, -1.44, 15.81], [-8.53, -2.87, 17.39], [-7.11, -1.42, 18.17], [-2.12, -1.41, 30.7], [-7.11, -0.69, 29.39], [-2.13, -1.41, 27.75], [-7.11, -0.69, 26.23], [-2.13, -1.41, 24.64], [-7.11, -0.68, 23.16], [-2.16, -1.41, 21.54], [-7.15, -0.78, 20.12], [-4.97, 0.04, 30.7], [-4.26, -2.13, 29.39], [-4.98, 0.04, 27.75], [-4.27, -2.13, 26.23], [-4.97, 0.04, 24.65], [-4.27, -2.14, 23.16], [-4.99, 0.02, 21.55], [-4.23, -2.05, 20.13], [-3.55, -4.29, 30.7], [-5.69, 2.2, 29.39], [-3.55, -4.3, 27.75], [-5.69, 2.2, 26.23], [-3.56, -4.3, 24.64], [-5.69, 2.2, 23.12], [-3.53, -4.3, 21.54], [-5.77, 1.97, 19.99], [-6.39, -2.85, 30.7], [-2.84, 0.76, 29.39], [-6.4, -2.85, 27.75], [-2.84, 0.76, 26.23], [-6.4, -2.86, 24.65], [-2.85, 0.75, 23.12], [-6.39, -2.84, 21.55], [-2.77, 0.98, 19.98]], "largest_force_eV_per_A": 0.053}, "run_times": ["structure search with the learned potential PET-MAD and D3 (82 atoms): 76 s on 16 vCPUs (Intel Xeon).", "r²SCAN+rVV10 relaxation of a slab in our DFT code, 3 runs (32 to 82 atoms): 53 to 257 s each on 16 vCPUs (AMD EPYC, Intel Xeon).", "r²SCAN+rVV10 single point of a slab in our DFT code, 3 runs (32 to 82 atoms): 66 to 195 s each on 16 vCPUs (AMD EPYC, Intel Xeon)."]}